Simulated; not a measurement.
{"formula": "CaCuAs", "space_group": "P6_3/mmc", "property": "point defect", "of": {"defect": "Se on As's site"}, "method": {"name": "r²SCAN supercell at one k-point, searched from several starting structures in PBEsol, corrected for its size, and set against HSE06's band edges", "program": "VASP 6.6.1, with our DFT code for the band edges and the permittivity, and pydefect 0.10.1 for the correction"}, "notes": ["Charges from +1 to −1 were calculated, in a supercell of 48 atoms whose images lie 10.7 Å apart. There, at one mean-value k-point, away from Γ, VASP relaxed ten defect structures with PBEsol, and then, with r²SCAN, the best at each charge that the defect held. A relaxation stops, often at its first step in the second functional, once it is predicted to gain under 4 meV more in the first or 8 meV in the second, and that gain is counted. One that runs out of steps may have up to 50 meV left. The size correction (after Kumagai and Oba) uses a static permittivity of 20 to 22 by axis.", "Only the nearest neighbours are listed, so longer bonds may be left out."], "caution": "Some of these results are doubtful; see the notes after them.", "structure": {"cell": {"a": 4.158, "c": 7.945}, "sites": [["Ca", "2a", 0, 0, 0], ["Cu", "2c", "1/3", "2/3", 0.25], ["As", "2d", "1/3", "2/3", 0.75]], "relaxed_in": "r²SCAN", "starting_structure": "a calculated one from the Materials Project"}, "values": {"host_band_gap_eV": 0.52, "stable_charges": [1, 0], "transition_levels": [{"charges": "+1/0", "above_valence_band_eV": 0.49, "below_conduction_band_eV": 0.02, "kind": "shallow donor"}], "formation_energy_with_fermi_level_at_valence_band_top_eV": {"+1": 1.66, "0": 2.16}, "formation_energy_with_fermi_level_in_mid_gap_eV": 1.92, "growth_for_these_energies": {"favours_the_defect": "most", "chemical_potentials_from_elements_at_0_K_eV": {"Se": -1.81, "As": 0.0}, "in_equilibrium_with": ["elemental Cu", "solid CaSe from the Materials Project"]}}, "ground_state": {"method": "r²SCAN", "program": "our DFT code", "energy_above_hull_meV_per_atom": 0, "magnetic_order": "none"}, "notes_on_the_results": {"notes": ["Aligned by the mean electrostatic potential, HSE06's valence-band top lies 0.27 eV below r²SCAN's, and its conduction-band bottom 0.12 eV above r²SCAN's, whose gap is 0.13 eV with the supercell's settings. Unless it is said below, a deep level stays put while those edges move, so its depth changes by that edge's shift.", "The level (+1/0) is shallow: no deeper state of its electron was found by a search that began in PBEsol, and a hydrogen-like model with a calculated band mass of 0.73 free-electron masses binds it by roughly 0.023 eV.", "At a charge of +1, it has 3 Cu at 2.46 Å and 6 Ca at 3.16 Å, where As had 3 Cu at 2.40 Å and 6 Ca at 3.12 Å.", "At a charge of −1 the extra electrons spread widely from each of the search's usual starting structures that settled in PBEsol, whose conduction band lies too low. So four distorted starting structures were relaxed again at a k-point where that band lies 0.09 eV higher. None gave a settled structure with those electrons localised in the gap. A DX centre isn't ruled out.", "The remaining notes are on the crystal's structure and ground state.", "In r²SCAN, a gap as narrow as this crystal's is often half the real one, or less."], "on_the_method": {"known_error": "Twenty donors' levels were 0.15 eV from measured ones on average, but the seven deeper than 0.1 eV were 0.4 off and the worst 1.4; formation energies were 0.5 eV off for Schottky and Frenkel pairs, nearly all in halides, and a like calculation of neutral oxygen vacancies was 0.8 eV off."}}, "run_times": {"this_property": ["Our DFT code, r²SCAN single point (6 atoms, 108 k-points): 4 s on 4 vCPUs (AMD EPYC).", "Our DFT code, HSE06 single point with band energies (6 atoms, 196 k-points, bands at 2 k-points): 40 s on 16 vCPUs (AMD EPYC).", "Our DFT code, r²SCAN single point with band energies (6 atoms, 196 k-points, bands at 4 k-points): 6 s on 4 vCPUs (AMD EPYC).", "Our DFT code, r²SCAN DFPT Γ-point phonons, permittivity and Born charges with their ground state (6 atoms, 256 k-points, further k-points of its own for the field's response): 41 s on 16 vCPUs (AMD EPYC).", "pydefect, finite-size charge corrections, 9 runs: 2 to 3 s each on 4 vCPUs, summing to 19 s.", "Its runs, timed or not, include those on the perfect crystal, and any on an element, but not those behind its hull of competing phases."]}}